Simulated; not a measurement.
{"formula": "NaNiFeF6", "space_group": "P-31c", "property": "magnetic ordering temperature, exchange couplings and magnons", "method": {"name": "r²SCAN+U (U = 2.4 eV on Ni and 2.5 eV on Fe) fit to collinear orders' energies, with a classical Monte Carlo", "program": "The DFT code and UppASD 6.0.2", "known_error": "On oxides and fluorides with a U it was mostly too low, and came within a quarter of the measured ordering temperature for 7 of 9 in our first test but only 1 of 11 in a second, where it gave 0.1 to 2 times the measured one, and it was far too high for a ferromagnetic iodide."}, "notes": ["These values belong to the calculated collinear order, which may well not be the real one, and another order would have others.", "The couplings are from the energies of collinear orders, with the relaxed crystal held. 15 runs were made, in cells of up to 36 atoms. The k-meshes have 24 to 48 points.", "The magnons are from linear spin-wave theory without anisotropy.", "The Curie–Weiss temperature is much rougher than an ordering temperature, and can have the wrong sign where couplings compete.", "A coupling's neighbours are the number of such pairs that an atom of its first site has, on average.", "With a U the couplings and magnons may still be too strong. Classical spins order too low, which can hide that in the temperature.", "The remaining notes are on the crystal's structure and ground state.", "In our tests on five chlorides and bromides, the gap in r²SCAN with a U was up to 1.5 eV too narrow. We have tested no fluoride, whose gap may be several eV too narrow.", "r²SCAN+U can choose the wrong magnetic order, or give one to a crystal that really has none."], "caution": "Some of these results are doubtful; see the notes after them.", "structure": {"cell": {"a": 5.208, "c": 9.674}, "sites": [["Na", "2b", 0, 0, 0], ["Ni", "2c", "1/3", "2/3", 0.25], ["Fe", "2d", "2/3", "1/3", 0.25], ["F", "12i", 0.0092, 0.365, 0.6403]], "relaxed_in": "r²SCAN+U (U = 2.4 eV on Ni and 2.5 eV on Fe)", "starting_structure": "a calculated one from the Alexandria database"}, "values": {"neel_temperature_K": 3.9, "mean_field_temperature_K": 6.7, "curie_weiss_temperature_K": 3.6, "model_keeps_the_order": true, "magnon_bandwidth_meV": 2.3, "fastest_magnon_speed_km_per_s": 0.1, "slowest_magnon_speed_km_per_s": 0.07, "mean_spins_with_what_they_induce_μB": {"Ni": 2.0, "Fe": 5.0}, "chief_couplings": [{"pair": "Ni–Fe", "distance_Å": 3.01, "neighbours": 3, "spins": "parallel", "J_meV": 0.55}, {"pair": "Ni–Fe", "distance_Å": 4.84, "neighbours": 2, "spins": "opposed", "J_meV": -0.01}, {"pair": "Ni–Fe", "distance_Å": 6.01, "neighbours": 3, "spins": "parallel", "J_meV": -0.03}, {"pair": "Ni–Fe", "distance_Å": 7.11, "neighbours": 6, "spins": "opposed", "J_meV": -0.02}, {"pair": "Ni–Ni", "distance_Å": 5.21, "neighbours": 6, "spins": "parallel", "J_meV": 0.0}, {"pair": "Fe–Fe", "distance_Å": 5.7, "neighbours": 6, "spins": "opposed", "J_meV": -0.01}]}, "ground_state": {"method": "r²SCAN+U", "program": "dft", "energy_above_hull_meV_per_atom": 14, "magnetic_order": "antiferromagnetic", "kind_of_order_is_decided_in_this_method": false}, "notes_on_the_results": {"notes": ["They are fitted to E = −Σ J e·e over pairs of unit vectors, so a positive J favours parallel spins. There are 8 couplings, out to 7.1 Å, which take in those of longer bonds. Of the couplings, 2 are too small to tell from none, and taken as none. The fit has no separate term for one bond within that reach, at 7.11 Å, so its coupling is either missing or taken in by others. The fit misses the energies by 0.00 meV per spin, where those energies span 1.7 meV per spin.", "All of one atom's couplings add up to: Ni +1.73, Fe +1.76 meV. In such a sum each counts as positive where it favours this order. In the model, parallel spins lie 0.18 meV per spin above this order, with the structure held.", "In the model this order is stable against every small turn, so no spiral, canting or other order lies lower.", "With the same couplings, quantum spins that all had one S would have mean-field and Curie–Weiss temperatures (S + 1)/S times as large as these classical ones. But the model's moments differ in size, and if the real spins do too, no such factor holds.", "The remaining notes are on the crystal's structure and ground state.", "The magnetic order is undecided, since the lowest states are too close to rank with confidence."]}, "run_times": {"this_property": ["r²SCAN+U single point, 6 runs (18 atoms, 48 k-points, spin-polarised): 23 to 36 s each on 4 vCPUs (Intel Xeon), summing to 2.7 min.", "r²SCAN+U single point, 9 runs (36 atoms, 24 k-points, spin-polarised): 12 to 29 s each on 16 vCPUs (Intel Xeon), summing to 3.0 min.", "UppASD, classical Heisenberg Monte Carlo temperature scan with the model's ground state and spin waves (4 spins and 40 couplings per cell, supercells of some thousands of spins): 15 s on 16 vCPUs (Intel Xeon).", "Together these used 62 vCPU-minutes."]}}